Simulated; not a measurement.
{"material": "amorphous Al₃O₃N", "defect": "P in place of Al", "method": "These results are calculated by density functional theory, in the hybrid HSE06 unless a key names another functional. The film is modelled by 6 periodic cells, with no surface, which were chosen from 12 for a low energy and a wide gap. First the learned potential PET-MAD-S 1.6 quenched them from the melt at about 60 K/ps, with springs to keep hot anions from pairing. r²SCAN then aged each by keeping whichever of over 100 local disturbances lowered it, and r²SCAN+rVV10 relaxed it to zero stress. Plain r²SCAN then relaxed its atoms once more. Each site is a random Al atom of a cell. The film only relaxes about the defect, and isn't melted or annealed with it, so an impurity that was there during growth may be bonded otherwise. Our plane-wave PAW DFT code relaxed each charge at fixed volume and spin, first in r²SCAN (500 eV) from distorted starts and from the neighbouring charges' structures, and then in HSE06 (450 eV) from the best of those, at the k-point (¼, ¼, ¼), with Γ too for the band edges. Spin–orbit coupling and zero-point motion are left out. Charged cells have Kumagai and Oba's correction, and vertical levels that of Gake et al., both in our own code, with the film's dielectric constants from perturbation theory in r²SCAN, at Γ in one to three of its cells.", "known_error": "In our tests, mostly on vacancies, H and main-group guests in oxides and nitrides, a site's thermodynamic level in HSE06 moved by 0.05 eV in VASP at the same structures (root mean square), by 0.2 in a cell four times as large, and by 0.2 with 60% more starts, which moved a mean of six sites by 0.1. Most hardly moved, and a few by 1 eV or more. Those starts moved HSE06's vertical levels by 0.4 eV, and formation energies in both HSE06 and r²SCAN by 0.2, apart from two sites in Si₃N₄. Where we compared them, HSE06's gaps of such cells lay from about 1.5 eV under measured ones (SiO₂ and AlN) to about 1 over (Nb₂O₅), so whether a level near an edge is in a real film's gap isn't settled.", "check_against_measurements": "We found no measured level of an identified defect in an amorphous nitride. In HSE06, eleven vertical levels in amorphous oxides were 0.9 eV from measured absorption, photoemission and detrapping energies (root mean square), which misses our bar of 0.6, though an absorption also has the attraction that these leave out. The error in a change was 1.2 eV, against 2.1 for predicting none. HSE06's thermodynamic levels in two silicate glasses failed against redox potentials in melts: under 80% of pairs were in order, and changes were worse than predicting none. A melt compensates each charge and these cells don't, and the errors follow the defect's charge, by about 1 eV for each unit.", "definitions": "A level is the Fermi level at which two relaxed charges are equal in energy, whatever barrier lies between them. A vertical level keeps the atoms of its first charge, and has no attraction between electron and hole. Each method's edges are its own highest filled and lowest empty levels of the same cell with nothing added. They can be tail states, and they and the film's own traps can lie on the miscoordinated atoms that a fast quench leaves. U is the level at which a charge gains an electron less that at which it loses one. It is given only at sites where every carrier is on or beside the defect, and the spin on the P changes in both steps with no bond between anions made or broken, so its mean needn't be the difference of the mean levels. A carrier counts as spread if under about half of it lies in a sphere of 15 atoms' volume. So small a cell can't hold a shallow, hydrogen-like state. A state with no unpaired electron is spin-restricted. Each method has its own state of each charge, which is the lowest that it found, except that one with a spread carrier has to be 0.7 eV lower to count, and one with a carrier trapped elsewhere 0.5 eV. Charges that weren't tried can be lower, as the film itself can trap further carriers. A bond is any contact within 0.45 Å of the covalent radii's sum that no third atom bridges at over 80°. Formation energies have the Fermi level at the method's own valence edge, and exchange atoms with black P and fcc Al. They leave out what the glass itself gained, where undoing the defect shows a gain. If the P held all the change, its formal valence would be the charge plus 3.", "charges_tried": ["+2", "+1", "0", "−1"], "sites": 6, "levels": [{"charges": "+2/+1", "above_valence_edge_in_hse06_ev": {"mean": 3.43, "standard_deviation": 0.83, "sites": 6}, "below_conduction_edge_in_hse06_ev": {"mean": 1.14, "standard_deviation": 0.65, "sites": 6}, "above_valence_edge_by_site_in_hse06_ev": [4.29, 4.45, 3.29, 3.46, 2.74, 2.35], "above_valence_edge_in_r2scan_ev": {"mean": 2.58, "standard_deviation": 0.78, "sites": 6}}, {"charges": "+1/0", "above_valence_edge_in_hse06_ev": {"mean": 1.94, "standard_deviation": 0.37, "sites": 6}, "below_conduction_edge_in_hse06_ev": {"mean": 2.63, "standard_deviation": 0.18, "sites": 6}, "above_valence_edge_by_site_in_hse06_ev": [1.89, 2.26, 2.08, 2.27, 1.88, 1.27], "above_valence_edge_in_r2scan_ev": {"mean": 1.33, "standard_deviation": 0.36, "sites": 6}}, {"charges": "0/−1", "above_valence_edge_in_hse06_ev": {"mean": 4.42, "standard_deviation": 0.89, "sites": 6}, "below_conduction_edge_in_hse06_ev": {"mean": 0.15, "standard_deviation": 0.59, "sites": 6}, "above_valence_edge_by_site_in_hse06_ev": [4.89, 5.08, 4.99, 4.83, 3.91, 2.83], "above_valence_edge_in_r2scan_ev": {"mean": 3.66, "standard_deviation": 0.85, "sites": 6}, "notes_on_hse06": ["At 4 of the 6 sites it lies above the conduction edge, so charge −1 is at best metastable."]}, {"charges": "+2/0", "above_valence_edge_in_hse06_ev": {"mean": 2.69, "standard_deviation": 0.56, "sites": 6}, "below_conduction_edge_in_hse06_ev": {"mean": 1.88, "standard_deviation": 0.35, "sites": 6}, "above_valence_edge_by_site_in_hse06_ev": [3.09, 3.36, 2.69, 2.87, 2.31, 1.81], "above_valence_edge_in_r2scan_ev": {"mean": 1.96, "standard_deviation": 0.54, "sites": 6}}], "vertical_levels": [{"from_charge": "+1", "to_charge": "+2", "above_valence_edge_in_hse06_ev": {"mean": 0.1, "standard_deviation": 0.57, "sites": 6}, "below_conduction_edge_in_hse06_ev": {"mean": 4.47, "standard_deviation": 0.31, "sites": 6}, "above_valence_edge_by_site_in_hse06_ev": [0.38, 0.77, 0.21, 0.16, 0.01, -0.93], "notes_on_hse06": ["At 1 of the 6 sites it lies within the valence band."]}, {"from_charge": "+1", "to_charge": "0", "above_valence_edge_in_hse06_ev": {"mean": 4.04, "standard_deviation": 0.53, "sites": 6}, "below_conduction_edge_in_hse06_ev": {"mean": 0.53, "standard_deviation": 0.26, "sites": 6}, "above_valence_edge_by_site_in_hse06_ev": [4.07, 4.71, 4.3, 4.14, 3.94, 3.12]}, {"from_charge": "0", "to_charge": "+1", "above_valence_edge_in_hse06_ev": {"mean": 0.14, "standard_deviation": 0.39, "sites": 5}, "below_conduction_edge_in_hse06_ev": {"mean": 4.44, "standard_deviation": 0.42, "sites": 5}, "above_valence_edge_by_site_in_hse06_ev": [0.2, 0.35, -0.2, 0.65, null, -0.28], "notes_on_hse06": ["At 2 of the 6 sites it lies within the valence band.", "At 1 of the 6 sites there is no value, as a carrier lay away from the defect, the orbital nearest the gap wasn't the defect's, the changed state wasn't found on it, or a calculation failed. The mean leaves such sites out."]}, {"from_charge": "−1", "to_charge": "0", "above_valence_edge_in_hse06_ev": {"mean": 2.18, "standard_deviation": 0.64, "sites": 6}, "below_conduction_edge_in_hse06_ev": {"mean": 2.39, "standard_deviation": 0.33, "sites": 6}, "above_valence_edge_by_site_in_hse06_ev": [2.31, 2.67, 2.7, 2.47, 1.9, 1.02]}], "u_by_charge_in_hse06_ev": {"+1": {"mean": -1.49, "standard_deviation": 0.64, "sites": 6}, "0": {"mean": 2.48, "standard_deviation": 0.57, "sites": 6}}, "states_in_hse06": [{"charge": "+2", "sites_where_it_is_the_lowest_of_the_charges_tried_somewhere_in_the_gap": 6, "sites_by_unpaired_electrons": {"0": 6}, "bonds_of_the_added_P": {"O": {"mean_number": 3.2, "mean_length_angstrom": 1.56}, "N": {"mean_number": 0.8, "mean_length_angstrom": 1.6}}, "formation_energy_in_r2scan_ev": {"mean": 0.69, "standard_deviation": 1.28, "sites": 6}}, {"charge": "+1", "sites_by_where_its_carriers_lie": {"on or beside the defect": 6}, "sites_where_it_is_the_lowest_of_the_charges_tried_somewhere_in_the_gap": 0, "sites_by_unpaired_electrons": {"1": 6}, "sites_by_element_with_most_spin": {"P": 6}, "spin_on_the_added_P_where_the_state_has_unpaired_electrons": {"mean": 0.48, "standard_deviation": 0.04, "sites": 6}, "bonds_of_the_added_P": {"O": {"mean_number": 2.8, "mean_length_angstrom": 1.69}, "N": {"mean_number": 0.8, "mean_length_angstrom": 1.65}}, "formation_energy_in_r2scan_ev": {"mean": 3.28, "standard_deviation": 0.81, "sites": 6}}, {"charge": "0", "sites_by_where_its_carriers_lie": {"on or beside the defect": 6}, "sites_where_it_is_the_lowest_of_the_charges_tried_somewhere_in_the_gap": 6, "sites_by_unpaired_electrons": {"0": 6}, "bonds_of_the_added_P": {"O": {"mean_number": 2.2, "mean_length_angstrom": 1.65}, "N": {"mean_number": 0.8, "mean_length_angstrom": 1.71}, "Al": {"mean_number": 0.2, "mean_length_angstrom": 2.36}}, "formation_energy_in_r2scan_ev": {"mean": 4.61, "standard_deviation": 0.65, "sites": 6}}, {"charge": "−1", "sites_by_where_its_carriers_lie": {"on or beside the defect": 6}, "sites_where_it_is_the_lowest_of_the_charges_tried_somewhere_in_the_gap": 2, "sites_by_unpaired_electrons": {"1": 6}, "sites_by_element_with_most_spin": {"P": 6}, "spin_on_the_added_P_where_the_state_has_unpaired_electrons": {"mean": 0.56, "standard_deviation": 0.06, "sites": 6}, "bonds_of_the_added_P": {"O": {"mean_number": 1.5, "mean_length_angstrom": 1.69}, "N": {"mean_number": 0.7, "mean_length_angstrom": 1.69}, "Al": {"mean_number": 0.3, "mean_length_angstrom": 2.5}}, "formation_energy_in_r2scan_ev": {"mean": 8.27, "standard_deviation": 0.95, "sites": 6}}], "film": {"cells": 6, "atoms_in_a_cell": {"Al": 48, "N": 16, "O": 48}, "atoms_of_all_its_cells_by_number_of_bonds_in_r2scan": {"Al": {"4": 186, "5": 93, "6": 9}, "N": {"3": 4, "4": 92}, "O": {"2": 8, "3": 255, "4": 25}}, "density_in_r2scan_rvv10_g_per_cm3": 3.16, "static_dielectric_constant_in_r2scan": 9.03, "electronic_dielectric_constant_in_r2scan": 3.19, "gap_in_hse06_ev": 4.57, "gap_in_r2scan_ev": 3.68, "cells_found_to_trap_one_hole_stably_with_nothing_added_in_hse06": "6 of 6", "level_of_that_hole_above_valence_edge_in_hse06_ev": {"mean": 0.97, "standard_deviation": 0.38, "sites": 6}, "cells_found_to_trap_one_electron_stably_with_nothing_added_in_hse06": "0 of 6"}, "run_times": ["a batch of r²SCAN relaxations in our DFT code, 100 runs (112 atoms): 11 to 939 s each on 16 vCPUs (AMD EPYC, Intel Xeon).", "a batch of r²SCAN single points in our DFT code, 6 runs (112 atoms): 9 to 14 s each on 16 vCPUs (AMD EPYC).", "a batch of HSE06 relaxations in our DFT code, 38 runs (112 atoms): 50 to 352 s each on 16 vCPUs (AMD EPYC).", "a batch of HSE06 single points in our DFT code, 12 runs (112 atoms): 21 to 437 s each on 16 vCPUs (AMD EPYC)."]}